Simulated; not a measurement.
{"formula": "K3RuO4F", "space_group": "I4/mcm", "property": "magnetic ground state among collinear orders", "method": {"name": "r²SCAN", "program": "dft", "known_error": "On insulators without a U in our tests, it told rightly whether a magnet has a net moment or is an antiferromagnet in 124 of 135, missed measured ordered moments by 0.4 μB on average, and gave an order to 9 of 22 that really have none. Its competing phases and elements may have used any of our builds. Put on one zero, their energies agreed within 0.13 meV per atom in nine of ten, but about one magnetic run in fifty ended in another state."}, "notes": ["The moments are spins alone, and a site's is that within a sphere whose radius is about 0.4 of its atom's shortest bond. That holds only a third to three quarters of a 4d or 5d ion's spin."], "caution": "Some of these results are doubtful; see the notes after them.", "values": {"magnetic_order": "antiferromagnetic", "kind_of_order_is_decided_in_this_method": true, "net_moment_μB_per_formula_unit": 0.0, "site_moments_μB": {"Ru": [0.8, -0.8], "O": [0.18, -0.18]}, "list_of_orders": [{"order": "the ground state's order (spins opposed in all of the Ru–Ru pairs at 5.11 Å and all at 6.00 Å)", "energy_meV_per_magnetic_atom": -3.3}, {"order": "spins opposed in half of the Ru–Ru pairs at 5.11 Å and all at 6.00 Å", "energy_meV_per_magnetic_atom": -2.5}, {"order": "spins opposed in none of the Ru–Ru pairs at 5.11 Å and all at 6.00 Å", "energy_meV_per_magnetic_atom": -1.7}, {"order": "spins opposed in half of the Ru–Ru pairs at 5.11 Å and half at 6.00 Å", "energy_meV_per_magnetic_atom": -1.7}, {"order": "parallel spins", "energy_meV_per_magnetic_atom": 0}]}, "structure": {"cell": {"a": 7.222, "c": 11.99}, "sites": [["K", "4a", 0, 0, 0.25], ["K", "8h", 0.1827, 0.6827, 0], ["Ru", "4b", 0, 0.5, 0.25], ["O", "16l", 0.1379, 0.6379, 0.3394], ["F", "4c", 0, 0, 0]], "relaxed_in": "r²SCAN", "starting_structure": "a calculated one from the Open Quantum Materials Database"}, "ground_state": {"method": "r²SCAN", "program": "dft", "energy_above_hull_meV_per_atom": 29}, "notes_on_the_results": {"notes": ["By their coarse meshes of k-points, the list's energies can be several meV off.", "Spins are opposed in all of the Ru–Ru pairs at 5.11 Å and in all at 6.00 Å. The spins form alternating (101) layers, 3.1 Å apart.", "This is the lowest state found from eight collinear starts. The list's distances and energies, per Ru, are from rougher runs with fewer k-points, on the structure relaxed from parallel spins. With the full k-points, and relaxed only where that promised a gain, this state lies 3.3 meV per Ru below parallel spins. Relaxing this order promised next to no gain, so its structure is the one to which the parallel start relaxed. The list leaves out further states, from −1.4 up.", "Without a U, the gap in r²SCAN of a compound with moments on an open d shell can be several times too narrow.", "The ground state leaves out spin–orbit coupling, which is strong on Ru, and can change or remove the moments, and with them the order and any gap."]}}